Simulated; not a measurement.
{"formula": "SrGa2As2", "space_group": "P2/m", "property": "point defect", "of": {"defect": "Ge on As's site", "site": ["As", "2m", 0.4504, 0, 0.2536]}, "method": {"name": "r²SCAN supercell at one k-point, searched from several starting structures in PBEsol, corrected for its size, and set against HSE06's band edges", "program": "VASP 6.6.1, with our DFT code for the band edges and the permittivity, and pydefect 0.10.1 for the correction", "known_error": "Twenty-four acceptors' levels were 0.26 eV from measured ones on average, and mostly too deep; formation energies were 0.5 eV off for Schottky and Frenkel pairs, nearly all in halides, and a like calculation of neutral oxygen vacancies was 0.8 eV off."}, "notes": ["Only the nearest neighbours are listed, so longer bonds may be left out."], "caution": "Some of these results are doubtful; see the notes after them.", "structure": {"cell": {"a": 9.621, "b": 4.056, "c": 12.559, "beta": 95.84}, "sites": [["Sr", "1a", 0, 0, 0], ["Sr", "1g", 0.5, 0, 0.5], ["Sr", "2n", 0.2011, 0.5, 0.2758], ["Ga", "2m", 0.1077, 0, 0.5633], ["Ga", "2m", 0.4, 0, 0.0533], ["Ga", "2n", 0.196, 0.5, 0.8238], ["Ga", "2n", 0.3932, 0.5, 0.7198], ["As", "2m", 0.0522, 0, 0.7576], ["As", "2m", 0.4504, 0, 0.2536], ["As", "2n", 0.244, 0.5, 0.0236], ["As", "2n", 0.2594, 0.5, 0.5343]], "relaxed_in": "r²SCAN", "starting_structure": "a calculated one from the Materials Project"}, "values": {"host_band_gap_eV": 0.83, "stable_charges": [0, -1], "transition_levels": [{"charges": "0/-1", "above_valence_band_eV": 0.01, "below_conduction_band_eV": 0.81, "kind": "shallow acceptor"}], "formation_energy_with_fermi_level_at_valence_band_top_eV": {"0": 0.44, "-1": 0.45}, "formation_energy_with_fermi_level_in_mid_gap_eV": 0.04, "growth_for_these_energies": {"favours_the_defect": "most", "chemical_potentials_from_elements_at_0_K_eV": {"Ge": 0.0, "As": -0.89}, "in_equilibrium_with": ["elemental Ge", "solid SrGa₄ from the Materials Project", "solid Sr₃GaAs₃ from the Materials Project"]}}, "ground_state": {"method": "r²SCAN", "program": "our DFT code", "energy_above_hull_meV_per_atom": 0, "magnetic_order": "none"}, "notes_on_the_results": {"notes": ["Charges from +1 to −1 were calculated, in a supercell of 60 atoms whose images lie 9.6 Å apart. There, at one mean-value k-point, away from Γ, VASP relaxed eleven defect structures with PBEsol, and then, with r²SCAN, the best at each charge that the defect held. A relaxation stops, often at its first step in the second functional, once it is predicted to gain under 4 meV more in the first or 8 meV in the second, and that gain is counted. One that runs out of steps may have up to 50 meV left. The size correction (after Kumagai and Oba) uses a static permittivity of 16.7 to 18.6 by axis. Of three sites it is on the one that is lowest at a charge of −1, by 0.00 and 0.00 eV in PBEsol. Its other charges were started only there, and on another site its levels may differ. Of the four sites that As has, only three were calculated.", "Aligned by the mean electrostatic potential, HSE06's valence-band top lies 0.13 eV below r²SCAN's, and its conduction-band bottom 0.13 eV above r²SCAN's, whose gap is 0.57 eV with the supercell's settings. Unless it is said below, a deep level stays put while those edges move, so its depth changes by that edge's shift.", "The level (0/−1) is shallow: no deeper state of its hole was found by a search that began in PBEsol, and a hydrogen-like model with a calculated band mass of 0.34 free-electron masses binds it by roughly 0.015 eV.", "At a charge of −1, it has 3 Ga at 2.48 Å, where As had 3 Ga at 2.52 Å.", "With the Fermi level at the valence-band top, the formation energy is 1.07 eV at a charge of +1. By these runs that charge is never stable, and in a larger cell the defect may not keep it.", "With the Fermi level less than 0.37 eV below the conduction-band bottom its energy is below zero, so it would form until it had pushed the Fermi level back.", "The remaining notes are on the crystal's structure and ground state.", "At its size, the gap in r²SCAN is typically 20 to 40% too narrow, by our tests, and can be under half the real one."]}, "run_times": {"this_property": ["Our DFT code, r²SCAN single point (20 atoms, 24 k-points): 19 s on 4 vCPUs (Intel Xeon 6975P-C).", "Our DFT code, HSE06 single point with band energies (20 atoms, 36 k-points, bands at 2 k-points): 31 min on 32 vCPUs (AMD EPYC).", "Our DFT code, r²SCAN single point with band energies (20 atoms, 48 k-points, bands at 4 k-points): 12 s on 16 vCPUs (AMD EPYC).", "Our DFT code, r²SCAN DFPT Γ-point phonons, permittivity and Born charges with their ground state (20 atoms, 84 k-points, further k-points of its own for the field's response): 9.8 min on 16 vCPUs (AMD EPYC).", "pydefect, finite-size charge corrections, 10 runs: 2 s each on 4 vCPUs (Intel Xeon), summing to 20 s.", "Its runs, timed or not, include those on the perfect crystal, and any on an element, but not those behind its hull of competing phases."]}}